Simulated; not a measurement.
{"formula": "Cu2F5", "space_group": "C2/c", "property": "phonon spectrum", "method": {"name": "harmonic phonons by finite displacements in r²SCAN", "program": "The DFT code for the forces and phonopy 4.13 for the interpolation, with our own scripts for the force constants and sums", "known_error": "In our tests of r²SCAN on magnetic insulators, mostly with a U, the highest optical frequency at Γ, without any longitudinal shift, was typically 1% from the measured one and at worst 35% (17 crystals), and the entropy, which lacks the spins' part, up to 22% too low (4)."}, "notes": ["The force constants are from frozen waves at 6 distinct wavevectors, on a superlattice that is at least 9 Å across.", "On a superlattice under 10 Å across the displacements may be off by 5% or more, since it has few of the long waves on which they rest.", "The sums over the modes are given whether or not the crystal survives to each temperature, and leave out anharmonicity, thermal expansion and the spins' part.", "An instability between the calculated wavevectors could be missed, as could a weak one to a uniform strain.", "The Debye temperature is that of a Debye spectrum with the same mean frequency, and can lie far from the usual one, which rests on the sound waves.", "The dispersion's lines are in the reciprocal axes of the conventional cell, and run from Γ up to the wave that doubles the primitive cell. A point with * is interpolated, which is least sure for the lowest branches, and can make a real mode imaginary. On a superlattice under 10 Å across, a low mode with * can be off by half or more, as one was in our test of HfVGe. Without the LO–TO splitting, its longitudinal modes may be too low at ζ = 0, and any interpolated point is less sure.", "Wavevectors q are in the reciprocal axes of the conventional cell.", "The remaining notes are on the crystal's structure and ground state.", "r²SCAN can choose the wrong magnetic order, or give one to a crystal that really has none."], "caution": "Some of these results are doubtful; see the notes after them.", "values": {"has_imaginary_modes": false, "highest_frequency_cm-1": 572, "optical_frequencies_at_gamma_cm-1": [80, 96, 124, 143, 152, 176, 185, 185, 193, 194, 202, 204, 204, 227, 240, 246, 253, 257, 264, 271, 271, 298, 303, 312, 325, 354, 363, 364, 369, 374, 402, 411, 434, 452, 479, 511, 514, 543, 560], "frequencies_at_zone_boundary_cm-1": {"q = (1, 0, 0)": [44, 50, 77, 78, 116, 118, 121, 152, 166, 170, 173, 180, 203, 206, 215, 229, 239, 245, 245, 252, 260, 261, 268, 285, 298, 299, 317, 338, 360, 362, 369, 370, 377, 392, 427, 451, 462, 485, 510, 515, 542, 557], "q = (0, 0, 1/2)": [81, 81, 116, 116, 133, 133, 150, 150, 169, 169, 182, 182, 189, 189, 211, 211, 228, 228, 248, 248, 267, 267, 287, 287, 312, 312, 318, 318, 331, 331, 337, 337, 415, 415, 441, 441, 455, 455, 528, 528, 567, 567], "q = (1/2, 1/2, 0)": [88, 90, 120, 122, 124, 131, 140, 145, 148, 159, 161, 182, 189, 199, 204, 216, 239, 242, 244, 250, 262, 263, 287, 288, 302, 302, 317, 324, 328, 335, 348, 358, 423, 424, 433, 433, 483, 492, 493, 507, 550, 572], "q = (1/2, 1/2, 1/2)": [92, 101, 113, 116, 118, 130, 135, 156, 160, 165, 179, 188, 191, 195, 200, 207, 213, 216, 238, 242, 244, 262, 273, 279, 287, 288, 323, 325, 373, 384, 386, 390, 421, 425, 431, 439, 454, 463, 521, 523, 535, 536], "q = (1, 0, 1/2)": [96, 96, 122, 122, 125, 125, 146, 146, 169, 169, 179, 179, 194, 194, 217, 217, 224, 224, 249, 249, 260, 260, 298, 298, 306, 306, 316, 316, 326, 326, 348, 348, 433, 433, 441, 441, 458, 458, 530, 530, 547, 547]}, "dispersion_cm-1": {"(ζ, 0, 0)": {"ζ = 0": [0, 0, 0, 80, 95, 124, 143, 152, 176, 185, 185, 193, 194, 202, 204, 204, 227, 240, 246, 253, 257, 264, 271, 271, 298, 303, 312, 325, 354, 363, 364, 369, 374, 402, 411, 434, 452, 479, 511, 514, 543, 560], "ζ = 1/2*": [28, 32, 70, 82, 88, 124, 131, 157, 170, 175, 182, 184, 199, 205, 213, 217, 231, 242, 244, 251, 258, 265, 270, 279, 297, 302, 313, 331, 359, 362, 369, 369, 375, 393, 420, 450, 450, 483, 511, 515, 542, 559], "ζ = 1": [44, 50, 77, 78, 116, 118, 121, 152, 166, 170, 173, 180, 203, 206, 215, 229, 239, 245, 245, 252, 260, 261, 268, 285, 298, 299, 317, 338, 360, 362, 369, 370, 377, 392, 427, 451, 462, 485, 510, 515, 542, 557]}, "(0, ζ, 0)": {"ζ = 0": [0, 0, 0, 80, 95, 124, 143, 152, 176, 185, 185, 193, 194, 202, 204, 204, 227, 240, 246, 253, 257, 264, 271, 271, 298, 303, 312, 325, 354, 363, 364, 369, 374, 402, 411, 434, 452, 479, 511, 514, 543, 560], "ζ = 1/2*": [79, 108, 111, 124, 126, 128, 132, 143, 156, 157, 165, 176, 196, 198, 204, 216, 242, 242, 245, 251, 255, 266, 286, 290, 302, 304, 314, 320, 329, 343, 345, 358, 420, 428, 428, 435, 489, 489, 494, 503, 550, 572], "ζ = 1": [44, 50, 77, 78, 116, 118, 121, 152, 166, 170, 173, 180, 203, 206, 215, 229, 239, 245, 245, 252, 260, 261, 268, 285, 298, 299, 317, 338, 360, 362, 369, 370, 377, 392, 427, 451, 462, 485, 510, 515, 542, 557]}, "(0, 0, ζ)": {"ζ = 0": [0, 0, 0, 80, 95, 124, 143, 152, 176, 185, 185, 193, 194, 202, 204, 204, 227, 240, 246, 253, 257, 264, 271, 271, 298, 303, 312, 325, 354, 363, 364, 369, 374, 402, 411, 434, 452, 479, 511, 514, 543, 560], "ζ = 1/4*": [38, 63, 90, 104, 119, 124, 132, 158, 165, 178, 181, 193, 198, 202, 202, 210, 214, 241, 248, 248, 263, 269, 277, 285, 296, 305, 314, 320, 332, 343, 359, 360, 403, 411, 413, 432, 460, 477, 518, 536, 537, 566], "ζ = 1/2": [81, 81, 116, 116, 133, 133, 150, 150, 169, 169, 182, 182, 189, 189, 211, 211, 228, 228, 248, 248, 267, 267, 287, 287, 312, 312, 318, 318, 331, 331, 337, 337, 415, 415, 441, 441, 455, 455, 528, 528, 567, 567]}}, "density_of_states": {"bin_width_cm-1": 40, "percent_of_modes": [0, 2, 8, 10, 12, 11, 12, 9, 8, 5, 8, 4, 4, 5, 1]}, "mean_frequency_cm-1": 283, "mean_frequency_by_element_cm-1": {"Cu": 244, "F": 298}, "debye_temperature_of_the_mean_frequency_K": 542, "widest_gap_cm-1": 0, "zero_point_energy_meV_per_atom": 52.6, "vibrational_free_energy_meV_per_atom": {"50 K": 52, "100 K": 51, "200 K": 40, "298 K": 21, "600 K": -77, "1000 K": -263}, "vibrational_entropy_J_per_K_mol_atoms": {"50 K": 1.2, "100 K": 5.3, "200 K": 14.8, "298 K": 22.5, "600 K": 38.4, "1000 K": 50.8}, "isochoric_heat_capacity_J_per_K_mol_atoms": {"50 K": 3.0, "100 K": 9.5, "200 K": 17.6, "298 K": 21.0, "600 K": 23.8, "1000 K": 24.5}, "isochoric_specific_heat_at_298_K_J_per_g_K": 0.662, "mean_on_site_force_constant_N_per_m": {"Cu": 285, "F": 119}, "rms_displacement_along_one_axis_at_298_K_Å": {"Cu": 0.077, "F": 0.102}, "rms_displacement_along_one_axis_at_0_K_Å": {"Cu": 0.039, "F": 0.062}, "rms_displacement_by_axis_at_298_K_Å": {"Cu": {"a": 0.082, "b": 0.076, "c": 0.071}, "F": {"a": 0.111, "b": 0.098, "c": 0.097}}}, "structure": {"cell": {"a": 12.919, "b": 4.704, "c": 5.239, "beta": 103.03}, "sites": [["Cu", "8f", 0.1415, 0.247, 0.2843], ["F", "4e", 0, 0.1116, 0.25], ["F", "8f", 0.1089, 0.4272, 0.9606], ["F", "8f", 0.1974, 0.0714, 0.6209]], "relaxed_in": "r²SCAN", "starting_structure": "a calculated one from the Open Quantum Materials Database"}, "ground_state": {"method": "r²SCAN", "program": "dft", "energy_above_hull_meV_per_atom": 6, "magnetic_order": "antiferromagnetic"}, "notes_on_the_results": {"notes": ["No Born charges could be had, so the LO–TO splitting is left out near Γ, and the top of each band of modes may be too low. So may the highest frequency, and any gap between the bands may be too wide or not be real.", "The zone's boundary is listed only where a wave doubles the cell. The softest mode there has 62% of its kinetic energy on Cu and 38% on F, and moves the atoms mostly along c.", "The spectrum has no gap wider than 6 cm⁻¹.", "The forces are those of its calculated antiferromagnetic order at 0 K.", "The remaining notes are on the crystal's structure and ground state.", "Without a U, the gap in r²SCAN of a compound with moments on an open d shell can be several times too narrow."]}, "run_times": {"this_property": ["r²SCAN single point, 102 runs (spin-polarised): from 30 s (14 atoms, 384 k-points) to 2.2 min (28 atoms, 192 k-points) on 16 vCPUs (AMD EPYC), summing to 2.4 h.", "PBEsol+U single point, 4 runs (14 atoms, spin-polarised): from 11 s (36 k-points, light settings) to 16 s (60 k-points) on 4 vCPUs (AMD EPYC), summing to 53 s.", "PBEsol+U single point, 2 runs (14 atoms, spin-polarised): 19 s (288 k-points) and 28 s (270 k-points) on 16 vCPUs (AMD EPYC).", "PBEsol+U search for the lowest filling of the orbitals, 2 runs (14 atoms, 16 k-points, spin-polarised, light settings): 10 to 40 s each on 4 vCPUs (AMD EPYC).", "PBEsol+U relaxation (14 atoms, 120 k-points, spin-polarised, 6 steps): 21 s on 16 vCPUs (AMD EPYC).", "PBEsol+U single point with band energies, 3 runs (14 atoms, 270 k-points, spin-polarised): from 18 s (bands at 22 k-points) to 34 s (bands at 218 k-points) on 16 vCPUs (AMD EPYC), summing to 73 s.", "phonopy, phonon spectrum and thermal properties from given force constants (14 atoms): 3 s on 4 vCPUs (AMD EPYC).", "phonopy, phonon density of states from given force constants (14 atoms): 2 s on 4 vCPUs (AMD EPYC).", "phonopy, phonon dispersion from given force constants (14 atoms): 1 s on 4 vCPUs (AMD EPYC).", "Together these used 39 vCPU-hours."]}}